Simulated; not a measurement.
{"step": "CH3CHO* → CH3CO* + H*", "face": "RuAl(100)", "about": "Part of a network of reactions for the thermal atomic layer deposition of RuAl on itself. The slab was cut from the crystal at rev-vdW-DF2's lattice (a = 2.993 Å), and is 8.8 Å thick, with its lowest 57% of atoms held and Al outermost. In rev-vdW-DF2 it had the lowest surface energy of 8 endings of 5 low-index faces that aren't polar, each in its smallest cell, at chemical potentials midway between those of the film's equilibria with its two neighbouring solids. In rev-vdW-DF2's tests of this slab with Cl, CO and an adatom, a finer k-mesh than the energies' moved an energy of adsorption by up to 0.02 eV (0.9%), a wider cell (where the site was the same) by 0.02 eV (0.9%), and more held layers by 0.02 eV (1.2%), where the percentages are of those energies' mean size.", "method": "Plane-wave PAW DFT in our DFT code. rev-vdW-DF2 made the structures and vibrations, from starts that learned potentials proposed, and r²SCAN+rVV10, optB88-vdW and RPBE are single points on those structures. optB88-vdW is close kin to rev-vdW-DF2, so their agreement shows little, and RPBE has no dispersion, so it binds large fragments too weakly. A star marks what is adsorbed. Each fragment is alone in its cell on a clean face, where a film that grows is crowded and rough. Energies are electronic, with no zero-point energy unless they say so. The slab is Al48Ru36, with its lowest 48 atoms held, in a cell of 1.07 nm² by 25 Å, with a dipole correction. Its k-mesh is 2×2 shifted for structures and 3×3 for energies, which are extrapolated from a Gaussian smearing of 0.2 eV. Each energy had a search for lower electronic states. rev-vdW-DF2's also tested for a magnet, and the other methods have spin only where it found one. Wavenumbers are with the slab held still, so by the reduced mass the stretch of a bond to one of its atoms is too low, by up to about half where that atom is much the lighter. Reactants and products are each at their lowest found, and apart, from runs that aren't among those timed here. Free molecules and solids were relaxed in rev-vdW-DF2 too, in cells and meshes of their own, and each method has one cutoff for them and the slab. Atoms count as bonded within 1.22 times the sum of their covalent radii plus 0.1 Å, and hollows of different stacking aren't told apart.", "search": "The learned potential PET-MAD began 18 scans and 40 guesses with the bonds half made, and refined the lowest, which it also tried at 24 other places. Another learned potential climbed from 32 copies of the lowest tops. DFT tried 2 of the lowest paths, and a lower one may exist. Moves between sites and conformers are taken to be faster than the step. One calculator jumped between all these structures, which is the likely cause of any warning on its trajectory's energy.", "known_errors": ["Against 15 barriers of small molecules on Ru, Rh, Ir and NiAl, derived from measurements (three are those of functionals that match molecular beams, one of them RPBE), the mean absolute error was 0.41 eV (46% of the mean size) in rev-vdW-DF2, 0.50 (55%) in r²SCAN+rVV10, 0.35 (39%) in optB88-vdW and 0.16 (18%) in RPBE. On average rev-vdW-DF2 put the 7 from the gas 0.56 eV (77%) too low, the 5 splittings on the surface 0.29 eV (31%) too low and the 3 recombinations 0.28 eV (22%) too high. In rev-vdW-DF2, 29 differences between them of over 0.2 eV (0.87 on average) were 58% off, and 86% had the right sign. So rev-vdW-DF2 missed our pass mark (0.2 eV and 25%, with differences under 50% off and 85% right in sign). RPBE met it. Trends between faces are barely tested. No measured case had a halogen, a precursor or a large ligand, or was on Mo or a silicide.", "A random 162 steps were searched again on PET-MAD alone, about three times as hard and from another seed. In rev-vdW-DF2 its top was over 0.1 eV lower (about 14% of a typical barrier) in 24, and that much higher in 11. Only 10 of the lower ones were converged saddles that lead to the products, and those were at most 0.5 eV lower.", "As a test of the program alone, VASP made r²SCAN+rVV10 single points on the same structures for 1099 steps of smaller fragments without spin. Its barriers differed from our DFT code's by a mean 0.004 eV (0.6% of their mean size), and by at most 0.03."], "outcome": "The top is a saddle that was converged on DFT's forces, with a negative curvature along its mode. DFT relaxations from its two sides gave the structures before and after it. Those could stop at 0.05 eV/Å, so either may be a shelf and no true minimum.", "top_above_the_reactants_eV": {"rev-vdW-DF2": 0.69, "r²SCAN+rVV10": 0.72, "optB88-vdW": 0.7, "RPBE": 0.68, "range": "0.04 eV, 6% of their mean size (0.03 eV without RPBE)"}, "top_above_the_free_molecule_eV": {"rev-vdW-DF2": -0.99, "r²SCAN+rVV10": -0.87, "optB88-vdW": -1.11, "RPBE": -0.36, "range": "0.75 eV, 90% of their mean size (0.24 eV without RPBE)", "signs": "agree"}, "reaction_energy_eV": {"rev-vdW-DF2": 0.38, "r²SCAN+rVV10": 0.44, "optB88-vdW": 0.36, "RPBE": 0.26, "range": "0.18 eV, 50% of their mean size (0.08 eV without RPBE)", "signs": "agree"}, "rates": {"about": "By transition-state theory, at kT/h over the highest in free energy of the top and the two sides, with no tunnelling, diffusion or count of equivalent paths. Where two fragments meet, a constant is per site, and is to be multiplied by both coverages. The adsorbate's atoms vibrate harmonically on a rigid slab, with imaginary modes and those under 50 cm⁻¹ raised to that, which understates the entropy of what is loosely bound.", "°C": [200, 300, 400], "forward": {"rev-vdW-DF2_zero_point_change_to_the_top_eV": -0.14, "rev-vdW-DF2_prefactor_over_the_top_at_300_°C_per_s": "4.5e+12", "log10_rate_constant_per_s": {"rev-vdW-DF2": [6.7, 7.8, 8.6], "r²SCAN+rVV10": [6.4, 7.6, 8.4], "optB88-vdW": [6.6, 7.7, 8.5], "RPBE": [6.9, 8.0, 8.7], "range": [0.5, 0.4, 0.3], "range_without_RPBE": [0.3, 0.2, 0.2]}}, "backward": {"rev-vdW-DF2_zero_point_change_to_the_top_eV": -0.02, "rev-vdW-DF2_prefactor_over_the_top_at_300_°C_per_s": "1.1e+12", "log10_rate_constant_per_s": {"rev-vdW-DF2": [9.0, 9.5, 9.9], "r²SCAN+rVV10": [9.3, 9.7, 10.1], "optB88-vdW": [8.6, 9.2, 9.6], "RPBE": [7.8, 8.6, 9.1], "range": [1.5, 1.1, 1.0], "range_without_RPBE": [0.7, 0.5, 0.5]}}, "from_the_gas": {"about": "Of an ideal gas that is trapped at every collision, and then either leaves or takes this step, on 15 sites a nm².", "collisions_per_site_and_s_at_10_Pa": [12000.0, 11000.0, 10000.0], "log10_chance_per_collision": {"rev-vdW-DF2": [0.0, 0.0, 0.0], "r²SCAN+rVV10": [0.0, 0.0, 0.0], "optB88-vdW": [0.0, 0.0, 0.0], "RPBE": [-0.4, -1.0, -1.5], "range": [0.4, 1.0, 1.5], "range_without_RPBE": [0.0, 0.0, 0.0]}}}, "in_rev-vdW-DF2": {"apart": {"CH3CHO*": "C to 1 Al; O to 1 Al", "CH3CO*": "C to 1 Al; O to 1 Al", "H*": "H to 1 Al"}, "along_the_path": {"before": {"eV_against_the_top_on_the_structures_mesh": -0.68, "parting_C5–H6_Å": 1.11, "bonded": "C to 1 Al; O to 1 Al"}, "top": {"eV_against_the_top_on_the_structures_mesh": 0.0, "parting_C5–H6_Å": 1.79, "bonded": "C to 1 Al; H to 1 Al; O to 1 Al"}, "after": {"eV_against_the_top_on_the_structures_mesh": -0.29, "parting_C5–H6_Å": 3.18, "bonded": "C to 1 Al; H to 1 Al; O to 1 Al"}}, "at_the_top": {"bonds_to_the_slab_Å": {"C5–Al(s)": [2.07], "H6–Al(s)": [1.74], "O7–Al(s)": [1.89]}, "own_bonds_Å": {"C1–H2": 1.1, "C1–H3": 1.1, "C1–H4": 1.11, "C1–C5": 1.5, "C5–O7": 1.31}, "bader_charge_e": -1.64, "bader_charges_e": {"C1": 0.02, "H2": 0.0, "H3": 0.02, "H4": 0.01, "C5": 0.19, "H6": -0.56, "O7": -1.32}, "work_function_eV": {"clean": 3.36, "with_it": 3.66}, "largest_move_of_a_slab_atom_Å": 0.2, "wavenumbers_cm-1": "577i 108 148 188 219 259 342 447 585 742 907 970 1107 1231 1327 1369 1409 1419 2908 2977 3029", "structure_Å": "C1 0.00 0.00 3.38; H2 -0.29 -1.06 3.44; H3 0.82 0.21 4.09; H4 -0.87 0.61 3.69; C5 0.35 0.41 1.98; H6 1.51 -0.94 1.71; O7 1.00 1.54 1.90; Al(s) -0.50 -0.09 0.16; Al(s) 1.91 -1.64 0.17; Al(s) 1.12 2.30 0.17"}}, "notes": ["No barrier was sought between the gas and its adsorbed state."], "run_times": ["a search for a fragment's poses with the learned potential PET-MAD (91 atoms): 307 s on 16 vCPUs (AMD EPYC).", "a search for a step's saddles with the learned potential PET-MAD (91 atoms): 839 s on 16 vCPUs (AMD EPYC).", "rev-vdW-DF2 search for a saddle and its ends in our DFT code, with the learned potential PET-MAD choosing the steps (91 atoms): 801 s on 16 vCPUs (AMD EPYC).", "rev-vdW-DF2 relaxation of a slab in our DFT code (84 atoms): 28 s on 16 vCPUs (AMD EPYC).", "rev-vdW-DF2 single point on a slab in our DFT code, with a search for lower electronic states, 3 runs (84 to 91 atoms): 19 to 311 s each on 16 vCPUs (AMD EPYC).", "r²SCAN+rVV10 single point on a slab in our DFT code, with a search for lower electronic states, 2 runs (84 to 91 atoms): 89 to 149 s each on 16 vCPUs (AMD EPYC).", "optB88-vdW single point on a slab in our DFT code, with a search for lower electronic states, 2 runs (84 to 91 atoms): 42 to 84 s each on 16 vCPUs (AMD EPYC).", "RPBE single point on a slab in our DFT code, with a search for lower electronic states, 2 runs (84 to 91 atoms): 21 to 43 s each on 16 vCPUs (AMD EPYC).", "searches for saddles and their ends with a learned potential, and not DFT (91 atoms): 19 s on one shared H100.", "rev-vdW-DF2 force constants of an adsorbate by finite differences in our DFT code, 2 runs (91 atoms): 298 to 549 s each on 16 vCPUs (AMD EPYC)."]}